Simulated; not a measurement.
{"formula": "Ce2C2Cl", "space_group": "C2/c", "property": "Bader charges", "method": {"name": "r²SCAN, with Bader's analysis of the density", "program": "our DFT code", "known_error": "In our tests on over 100 crystals, our DFT code's and VASP's mean charges of an element differed by 0.01 e in the median, and by about 0.3 e at most, in perchlorates, where our DFT code's match a calculation with all the electrons."}, "notes": ["A Bader charge is not an oxidation state: in a salt it's usually smaller, and in an alloy it also counts how the atoms share the space.", "Our own script averages the atoms' charges, and gives any maximum of the density on a bond between two like atoms of a non-metal or metalloid to those atoms.", "Electrons between the atoms, as in an electride, count as an atom's unless the density has a maximum there.", "The remaining notes are on the crystal's structure and ground state.", "r²SCAN leaves the 4f electron of trivalent Ce at the Fermi level, which can make an insulator a metal. A partly filled 4f shell has several states in r²SCAN, and a calculation can end in one that is up to 0.1 eV per atom above the lowest.", "r²SCAN can give a metal moments that are too large, or that the real one lacks, and can choose the wrong order."], "caution": "The crystal's structure or ground state is in some doubt; see the notes after the results.", "structure": {"cell": {"a": 14.646, "b": 4.14, "c": 6.605, "beta": 100.94}, "sites": [["Ce", "8f", 0.1504, 0.1921, 0.1502], ["C", "8f", 0.2217, 0.3677, 0.5279], ["Cl", "4e", 0, 0.7063, 0.25]], "relaxed_in": "r²SCAN", "starting_structure": "a calculated one from the Materials Project"}, "values": {"mean_charges_e": {"Ce": 1.64, "C": -1.21, "Cl": -0.86}, "mean_basin_volumes_Å3": {"Ce": 21.0, "C": 14.0, "Cl": 28.3}}, "ground_state": {"method": "r²SCAN", "program": "our DFT code", "energy_above_hull_meV_per_atom": 0, "magnetic_order": "antiferromagnetic"}, "notes_on_the_results": {"notes": ["The remaining notes are on the crystal's structure and ground state.", "One compound that might be among its lowest competing phases, Ce₁₈C₁₈Cl₁₁ (from the Materials Project, space group P-1, with 47 atoms in its primitive cell), went uncalculated, so the energy above the hull may be too low."]}, "run_times": {"this_property": ["Our DFT code, r²SCAN single point with Bader charges (20 atoms, 280 k-points, spin-polarised): 30 min on 16 vCPUs (AMD EPYC)."]}}